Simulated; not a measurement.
{"formula": "K3VO(CO3)(O2)2", "space_group": "Cm", "property": "band gap under pressure", "method": {"name": "r²SCAN, from cells of slightly less and more volume with the shape and atoms relaxed, at 0 K", "program": "dft", "known_error": "In our tests of r²SCAN on nine mostly stiff crystals without moments, the gap's dE/d ln V was on average 1.0 eV from the measured one and its dE/dP 7 meV per GPa, though a soft crystal's error per GPa can be many times that."}, "notes": ["The remaining notes are on the crystal's structure and ground state.", "In a chromate or an alkali metal's vanadate, the gap in r²SCAN can be too wide, as four were by 15 to 23% in our tests."], "caution": "Some of these results are doubtful; see the notes after them.", "values": {"gap_slope_with_pressure_meV_per_GPa": 14.3, "gap_slope_with_log_volume_eV": -0.44, "least_direct_gap_slope_with_log_volume_eV": -0.61, "hydrostatic_bulk_modulus_GPa": 31.1}, "structure": {"cell": {"a": 8.876, "b": 9.232, "c": 5.583, "beta": 122.79}, "sites": [["K", "2a", 0, 0, 0], ["K", "4b", 0.0341, 0.2831, 0.5446], ["V", "2a", 0.4019, 0, 0.9065], ["C", "2a", 0.7416, 0, 0.2595], ["O", "2a", 0.2971, 0, 0.5618], ["O", "2a", 0.6432, 0, 0.3637], ["O", "2a", 0.6518, 0, 0.9786], ["O", "2a", 0.9099, 0, 0.4076], ["O", "4b", 0.2888, 0.1395, -0.0028], ["O", "4b", 0.4258, 0.2073, 0.9705]], "relaxed_in": "r²SCAN", "starting_structure": "a measured one from the Crystallography Open Database"}, "ground_state": {"method": "r²SCAN", "program": "dft", "energy_above_hull_meV_per_atom": 56, "band_gap_eV": 2.7, "magnetic_order": "none"}, "notes_on_the_results": {"notes": ["With 2% less and more volume (steps of 0.02 in ln V), and the shape and atoms relaxed, the pressure changes by +0.66 and −0.58 GPa, which is a bulk modulus of 31.1 GPa. Each 1% of volume changes a by 0.51%, b by 0.28% and c by 0.35%, and the angles too.", "The r²SCAN gap changes by +10 meV when squeezed and by −8 meV when stretched, so dE/d ln V is −0.44 eV and dE/dP is 14.3 meV per GPa.", "The least direct gap changes by +13 meV when squeezed and by −11 meV when stretched, so its dE/d ln V is −0.61 eV and its dE/dP is 19.7 meV per GPa.", "A slope of under 1 eV in the volume is within the method's error, so even its sign is unsure."]}, "run_times": {"this_property": ["r²SCAN relaxation in a fixed cell, 7 runs (13 atoms, 192 k-points): from 16 s (2 steps) to 31 s (7 steps) on 16 vCPUs (AMD EPYC), summing to 2.8 min.", "r²SCAN single point with band energies, 3 runs (13 atoms): from 17 s (48 k-points, bands at 52 k-points) to 21 s (45 k-points, bands at 59 k-points) on 4 vCPUs (AMD EPYC), summing to 59 s.", "Together these used 48 vCPU-minutes."]}}